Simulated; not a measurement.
{"formula": "Cu", "space_group": "Fm-3m", "property": "thermal expansion", "method": {"name": "the quasi-harmonic approximation to first order (Grüneisen's relation), by finite displacements in r²SCAN", "program": "The DFT code for the forces and stresses, with our own scripts for the phonons and their sums", "known_error": "In our test of r²SCAN on 24 metals, mostly elements, the mean coefficient near 300 K was typically 10% from the measured one, and nine in ten were within 27%."}, "notes": ["The phonons are frozen waves at 6 special wavevectors, in supercells of up to 6 atoms, with the crystal pulled and pushed by up to 0.8%.", "The modes and the stiffness are kept as at 0 K, so above 300 K a real crystal's coefficient usually rises further than these do.", "The full quasi-harmonic approximation, which lets the crystal soften as it swells, is no surer than the first order. Here it takes each frequency as a straight line in the strain, which raised its value by 1 to 8% in our test on seven cubic crystals.", "In our test, a finer set of wavevectors typically moved the Grüneisen parameter of a group of modes by under 0.1, but by up to 0.4, and its mean frequency by up to 6%.", "Left out are defects, melting and other changes of phase, and any anharmonicity beyond the modes' shift with strain.", "In our test the first-order coefficient in plain r²SCAN was 15% too low for Ti, and 11% for Cu.", "The electrons are smeared by 0.25 eV, which weakens any anomaly that comes from the Fermi surface.", "A mean coefficient is over the directions, and at one temperature unless a range is named. The bulk moduli are Reuss's bound. Those at 0 and 300 K are the static lattice's at those temperatures' volumes, so they have only the softening that comes from swelling. The modes are grouped by frequency, and their Grüneisen parameters are weighted by heat capacity. Those, the thermal pressures and any compliances are at the volume of 0 K with zero-point motion, and the mean coefficient is the thermal pressure over three times the modulus there."], "caution": "Some of these results are doubtful; see the notes after them.", "values": {"mean_linear_expansion_at_300_K_1e-6_per_K": 14.7, "mean_linear_expansion_by_temperature_1e-6_per_K": {"100 K": 9.4, "200 K": 13.6, "300 K": 14.7, "400 K": 15.1, "500 K": 15.4, "700 K": 15.6, "1000 K": 15.7, "1300 K": null}, "mean_linear_expansion_from_300_to_1000_K_1e-6_per_K": 15.4, "fully_quasi_harmonic_expansion_at_300_K_1e-6_per_K": 16.1, "mean_gruneisen_parameter_at_300_K": 2.05, "mean_frequency_by_third_of_the_modes_cm-1": {"lowest": 115, "middle": 171, "highest": 226}, "gruneisen_parameter_by_third_of_the_modes": {"lowest": 1.8, "middle": 2.1, "highest": 2.3}, "part_of_mean_expansion_by_third_of_the_modes_1e-6_per_K": {"lowest": 4.4, "middle": 4.9, "highest": 5.3}, "thermal_pressure_at_300_K_MPa_per_K": 7.0, "zero_point_swelling_percent_of_volume": 0.59, "volume_at_300_K_Å3_per_atom": 11.61, "density_at_300_K_g_per_cm3": 9.09, "static_bulk_modulus_GPa": 163, "bulk_modulus_at_0_K_GPa": 159, "bulk_modulus_at_300_K_GPa": 153, "heat_capacity_at_constant_pressure_at_300_K_J_per_K_mol_atoms": 24.4, "specific_heat_at_300_K_J_per_g_K": 0.383, "electrons_part_of_heat_capacity_J_per_K_mol_atoms": 0.2}, "measured": ["The measured bulk modulus is 137.1 GPa, at 300 K (quoted by Chang and Himmel, UCRL-16697, 1966).", "The measured heat capacity is 24.45 J/(K·mol of atoms), at 300 K, from several sets of measurements (assessed by White and Collocott, Journal of Physical and Chemical Reference Data, 1984).", "The measured linear thermal expansion is 16.7 × 10⁻⁶/K, at 293 K, from a compilation of the literature (assessed by Corruccini and Gniewek, NBS Monograph 29, 1961).", "The measured Grüneisen parameter is 2.02, at room temperature, from the thermodynamic definition (quoted by Graf et al., arXiv:cond-mat/0307750, 2003).", "Measured: Grüneisen parameter 2.02.", "Measured: Grüneisen parameter 2 (295 K, from tabulated expansion).", "Measured: Grüneisen parameter 1.96 (fcc, 298 K, from expansion, compressibility and heat capacity).", "Measured: bulk modulus 140 GPa (cold-drawn).", "Measured: bulk modulus 140 GPa (293 K, soft).", "Measured: bulk modulus 131 GPa (approximate).", "Measured: density 8.93 g/cm³ (cubic, 298 K).", "Measured: density 8.89 g/cm³ (fcc, 293 K).", "Measured: density 8.92 g/cm³ (fcc, 298 K).", "Measured: heat capacity 24.5 J/(mol K) (300 K).", "Measured: heat capacity 24.4 J/(mol K), or 24.4 J/(K·mol of atoms) (fcc, 293 K).", "Measured: heat capacity 24.5 J/(mol K) (fcc, 293 K).", "Measured: linear thermal expansion coefficient 16 10⁻⁶/K.", "Measured: linear thermal expansion coefficient 16.6 10⁻⁶/K (fcc, 293 K).", "Measured: linear thermal expansion coefficient 17.6 10⁻⁶/K (deoxidized).", "Measured: volume 11.81 Å³/atom (diffraction).", "Measured: volume 11.79 Å³/atom (293 K, diffraction)."], "structure": {"cell": {"a": 3.577}, "sites": [["Cu", "4a", 0, 0, 0]], "relaxed_in": "r²SCAN", "starting_structure": "a measured one from the Crystallography Open Database"}, "ground_state": {"method": "r²SCAN", "program": "dft", "energy_above_hull_meV_per_atom": 0, "magnetic_order": "none"}, "notes_on_the_results": {"notes": ["The wavevectors were chosen by the learned potentials PET-OMAD and PET-MAD, which give 16.3 and 20.0 × 10⁻⁶/K for the mean coefficient, on structures that the potentials relaxed and DFT didn't. In our tests such a set typically missed a denser one's mean coefficient by 1%, and one time in ten by 4%.", "By 1300 K its mean length has changed by over 1.7%, beyond which this first-order theory isn't trusted. At face value, and if the crystal stays solid, its mean coefficient is 15.8 × 10⁻⁶/K at 1300 K, which isn't counted as a result.", "No mode at these wavevectors has a negative Grüneisen parameter.", "In DFT the crystal passes our test of stability at the wavevectors that give these numbers, near the volume that zero-point motion gives it. It is stable throughout the zone in the learned potentials PET-OMAD, PET-MAD and PET-OMat, on structures that the potentials relaxed and DFT didn't.", "A separate calculation of its harmonic spectrum, by frozen waves, found no imaginary mode at its own wavevectors.", "The remaining notes are on the crystal's structure and ground state.", "Learned potentials relaxed some other structures of this formula and put them higher, and DFT didn't calculate them, so one may still be lower."]}, "run_times": {"this_property": ["The learned potential PET-OMAD, relaxation, and quasi-harmonic phonons in supercells (1-atom unit cell): 25 s on 4 vCPUs (AMD EPYC).", "The learned potential PET-MAD, relaxation, and quasi-harmonic phonons in supercells (1-atom unit cell): 37 s on 4 vCPUs (AMD EPYC).", "The learned potential PET-OMat, relaxation, and quasi-harmonic phonons in supercells (1-atom unit cell): 23 s on 4 vCPUs (AMD EPYC).", "r²SCAN single point, 18 runs: from 2 s (1 atom, 27×27×27 k-mesh) to 42 s (6 atoms, 468 k-points) on 4 vCPUs (AMD EPYC), summing to 5.6 min.", "Together these used 28 vCPU-minutes."]}}